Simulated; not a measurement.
{"fragment": "SiH3CH3", "formula": "SiCH6", "covered_by": "O*, 15 in the cell, or 12.1 a nm²", "face": "tetragonal MoSi₂(112)", "about": "Part of a network of reactions for the thermal atomic layer deposition of MoSi2 on itself. The slab was cut from the crystal at rev-vdW-DF2's lattice (a = 3.215, c = 7.867 Å), and is 8.3 Å thick, with its lowest 57% of atoms held and Si outermost. In rev-vdW-DF2 it had the lowest surface energy of 19 endings of 9 low-index faces that aren't polar, each in its smallest cell, at chemical potentials midway between those of the film's equilibria with its two neighbouring solids. In rev-vdW-DF2's tests of this slab with Cl, CO and an adatom, a finer k-mesh than the energies' moved an energy of adsorption by up to 0.02 eV (1.8%), a wider cell (where the site was the same) by 0.03 eV (2.3%), and more held layers by 0.09 eV (7.4%), where the percentages are of those energies' mean size. Its outer atoms shift off their symmetric places, in patterns that lie within 0.02 eV a cell of one another. The film is taken to be this form of the crystal, though it may grow in another, or be amorphous.", "method": "Plane-wave PAW DFT in our DFT code. rev-vdW-DF2 made the structures and vibrations, from starts that learned potentials proposed, and r²SCAN+rVV10, optB88-vdW and RPBE are single points on those structures. optB88-vdW is close kin to rev-vdW-DF2, so their agreement shows little. RPBE has no dispersion, so it binds large fragments too weakly, to the slab and to each other. A star marks what is adsorbed. Energies are electronic, with no zero-point energy unless they say so. PET-MAD ran with D3 dispersion. The slab is Mo24Si60, with its lowest 48 atoms held, in a cell of 1.24 nm² by 27.5 Å, with a dipole correction. Its k-mesh is 2×2 shifted for structures and 3×3 for energies, which are extrapolated from a Gaussian smearing of 0.2 eV. Each energy had a search for lower electronic states. rev-vdW-DF2's also tested for a magnet, and the other methods have spin only where it found one. In a bond or a structure the slab's atoms are marked (s) and the layer's (l), and z is from the slab's highest atom under the layer alone. Atoms count as bonded within 1.22 times the sum of their covalent radii plus 0.1 Å, and hollows of different stacking aren't told apart. Wavenumbers are with the slab held still, so by the reduced mass the stretch of a bond to one of its atoms is too low, by up to about half where that atom is much the lighter. The layer is held still too, so the stretch of a heavy atom's bond to one of its light atoms can be several times too low. The layer's copies are spectators, and whatever the equation names is added to them. Every structure has that same count, which stay whole on the slab but are arranged anew, and its energy is taken against the layer alone, as its own search arranged it, which needn't be the lowest way. What is added can squeeze the spectators into the rest of a small cell, which can cost more than on a wide face at this coverage. Only a metal atom that is added, bare or in a complex, may bond to spectators, and not if one of its ligands is their like. Any other bond to one counts as another species, and so as another step. Whether such a layer would form, or last at a process's temperature, isn't tested here.", "the_layer_alone_in_rev-vdW-DF2": {"copies_by_their_bonds": {"O to 2 Si": 9, "O to 1 Mo and 2 Si": 6}, "it_rebuilds_the_face": "It moves atoms of the slab by up to about 1.5 Å."}, "known_errors": ["Against 9 binding energies of H, O and small molecules on Ru, Rh and Ir, derived from measurements, the mean absolute error was 0.33 eV (29% of the mean size) in rev-vdW-DF2, 0.49 (43%) in r²SCAN+rVV10, 0.33 (29%) in optB88-vdW and 0.29 (25%) in RPBE. In rev-vdW-DF2, all of them were too strong. RPBE's error is mostly that of NH₃ and two alkanes, which it binds too weakly or not at all. In rev-vdW-DF2, 7 differences between them of over 0.2 eV (0.61 on average) were 25% off, and 100% had the right sign. So rev-vdW-DF2 missed our pass mark (0.2 eV and 25%, with differences under 50% off and 85% right in sign). Trends between faces are barely tested. No measured case had a halogen, a precursor or a large ligand, or was on Mo or a compound.", "That check is of clean faces. Among spectators only two values were checked, water's binding among O on Ru and CO's barrier to burning among O on Rh (with 0.44 of a layer, against the measured 0.5), and the mean absolute error was 0.18 eV (20% of the mean size) in rev-vdW-DF2, 0.33 (37%) in r²SCAN+rVV10, 0.18 (21%) in optB88-vdW and 0.27 (30%) in RPBE. These are too few for a pass.", "A lower arrangement may exist. A fragment that is no step's reactant has seldom had such a start.", "Of 161 random states and tops on covered faces, a search twice as long from another seed found one lower by over 0.1 eV for 29 (18%), by 1.12 eV at most, and only a higher one for 25. It found one for 1 of the 2 that had none.", "In 14 random cases with no spin in the narrower cells, VASP's r²SCAN+rVV10 gave the saddles' heights over their two ends within 0.008 eV of this program's on average (1.0% of their mean size), and 0.04 eV at worst."], "search": "The learned potential PET-MAD relaxed 112 starts, and then 64 changes to the lowest. The starts brought the free molecule down onto the layer or into a hole in it, or took its poses from the clean face, so a lower form may lie behind a barrier. Some were set aside, as one of the slab's atoms left its site (7 starts). Another learned potential relaxed the lowest again. DFT relaxed 6 of the proposed structures.", "reaction": "SiH3CH3(g) → SiH3CH3*", "its_energy_eV": {"covered": {"rev-vdW-DF2": -0.63, "r²SCAN+rVV10": -0.65, "optB88-vdW": -0.73, "RPBE": -0.06, "range": "0.67 eV, 129% of their mean size (0.10 eV without RPBE)", "signs": "agree"}, "clean": {"rev-vdW-DF2": -0.32, "r²SCAN+rVV10": -0.32, "optB88-vdW": -0.38, "RPBE": 0.14}}, "rise_from_the_clean_face_eV": {"rev-vdW-DF2": -0.31, "r²SCAN+rVV10": -0.33, "optB88-vdW": -0.35, "RPBE": -0.2, "range": "0.15 eV, 50% of their mean size (0.04 eV without RPBE)", "signs": "agree"}, "in_rev-vdW-DF2": {"bonded": "H to 1 Si", "bonded_on_the_clean_face": "no bond to the slab", "bonds_to_the_slab_Å": {"H6–Si(s)": [1.78]}, "own_bonds_Å": {"C1–H2": 1.1, "C1–H3": 1.1, "C1–H4": 1.1, "C1–Si5": 1.86, "Si5–H6": 1.56, "Si5–H7": 1.49, "Si5–H8": 1.49}, "bader_charge_e": 0.07, "bader_charges_e": {"C1": -0.76, "H2": 0.06, "H3": 0.03, "H4": 0.05, "Si5": 2.64, "H6": -0.68, "H7": -0.64, "H8": -0.64}, "work_function_eV": {"the_layer_alone": 5.82, "with_it": 4.99}, "wavenumbers_cm-1": "39 52 57 123 157 192 364 508 598 707 840 853 865 919 996 1247 1404 1412 1870 2183 2207 2947 3021 3040", "to_the_nearest_spectators_Å": ["H2–O(l) 2.70", "H6–O(l) 2.78", "H4–O(l) 2.79"], "structure_Å": "C1 0.00 0.00 3.46; H2 -0.97 0.41 3.14; H3 0.08 0.13 4.55; H4 0.81 0.58 2.99; Si5 0.11 -1.81 3.06; H6 0.05 -1.94 1.51; H7 1.42 -2.45 3.38; H8 -1.03 -2.63 3.56; Si(s) -0.67 -2.80 0.13; O(l) -2.51 0.13 0.94; O(l) 0.14 0.25 -0.20; O(l) 1.95 2.11 0.96"}, "notes": ["SiH3CH3* is bound differently on the clean face (no bond to the slab), so the two faces' values are of unlike states."], "notes_on_the_results": {"doubts": ["SiH3CH3*, with the layer, moves an atom of the slab by about 1.45 Å, so it doesn't simply lie on the face as that was cut."]}, "run_times": ["a search for a fragment's layers with the learned potential PET-MAD (105 atoms): 2,355 s on 16 vCPUs (AMD EPYC).", "anneals by molecular dynamics, and relaxations with a learned potential, and not DFT (99 atoms): 109 s on one shared H100.", "relaxations with a learned potential, and not DFT, 2 runs (99 to 107 atoms): 1 to 2 s each on one shared H100.", "rev-vdW-DF2 relaxation of a slab in our DFT code, 11 runs (99 to 107 atoms): 56 to 375 s each on 16 vCPUs (AMD EPYC, Intel Xeon).", "rev-vdW-DF2 single point on a slab in our DFT code, with a search for lower electronic states, 4 runs (99 to 107 atoms): 34 to 600 s each on 16 vCPUs (AMD EPYC, Intel Xeon).", "a search for a fragment's poses with the learned potential PET-MAD (92 atoms): 334 s on 16 vCPUs (AMD EPYC).", "a search for a fragment's poses among spectators with the learned potential PET-MAD (107 atoms): 1,254 s on 16 vCPUs (Intel Xeon).", "r²SCAN+rVV10 single point on a slab in our DFT code, with a search for lower electronic states, 2 runs (99 to 107 atoms): 184 to 330 s each on 16 vCPUs (AMD EPYC, Intel Xeon).", "optB88-vdW single point on a slab in our DFT code, with a search for lower electronic states, 2 runs (99 to 107 atoms): 73 to 159 s each on 16 vCPUs (AMD EPYC, Intel Xeon).", "RPBE single point on a slab in our DFT code, with a search for lower electronic states, 2 runs (99 to 107 atoms): 50 to 57 s each on 16 vCPUs (AMD EPYC).", "rev-vdW-DF2 force constants of an adsorbate by finite differences in our DFT code, 2 runs (107 atoms): 395 to 652 s each on 16 vCPUs (Intel Xeon)."]}